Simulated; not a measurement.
{"formula": "MgNH", "space_group": "P6/m", "property": "elastic stiffness", "method": {"name": "r²SCAN, from the stresses under small strains with the atoms relaxed, at 0 K", "program": "dft", "known_error": "In our tests of r²SCAN on semiconductors and insulators without moments, the bulk modulus was typically 6% from the measured one (167 crystals), and the shear modulus 4%, mostly too high (57)."}, "notes": ["The remaining notes are on the crystal's structure and ground state.", "A real form can lie above another if it is made at high pressure or temperature. DFT can also misrank two forms, as r²SCAN puts rutile above anatase, and hcp Co above bcc.", "The gap in r²SCAN is typically 20 to 30% too narrow, by our tests."], "caution": "Some of these results are doubtful; see the notes after them.", "values": {"bulk_modulus_GPa": null, "shear_modulus_GPa": null, "young_modulus_GPa": null, "poisson_ratio": null, "elastically_stable": null, "elastic_constants_GPa": null, "density_g_per_cm3": 1.84}, "structure": {"cell": {"a": 11.551, "c": 3.683}, "sites": [["Mg", "6j", 0.0709, 0.4269, 0], ["Mg", "6k", 0.1342, 0.7181, 0.5], ["N", "6j", 0.1376, 0.632, 0], ["N", "6k", 0.0756, 0.3459, 0.5], ["H", "6j", 0.2377, 0.6649, 0], ["H", "6k", 0.0571, 0.2493, 0.5]], "relaxed_in": "r²SCAN", "starting_structure": "a measured one from the Crystallography Open Database"}, "ground_state": {"method": "r²SCAN", "program": "dft", "energy_above_hull_meV_per_atom": 6, "magnetic_order": "none"}, "notes_on_the_results": {"notes": ["A strain of about 1% moves atoms by up to 0.15 Å, too far for the stresses to be taken as linear in it, so there are no reliable elastic constants. The crystal is very soft along that motion, or unstable. Atoms of the site H1, counting that element's sites in the structure's order, move furthest, one of them roughly along c, under the strain ε₁ = −1%, ε₄ = −1.5% (x along a and y in the plane of a and b).", "A linear fit to the stresses all the same gives, in GPa, C₁₁ = 80.0, C₁₂ = 25.4, C₁₃ = 42.6, C₃₃ = 124, C₄₄ = 11.8 (atoms relaxed under strains of about 1%, x along a and y in the plane of a and b). Hill's mean of those gives a bulk modulus of 53.9 GPa and a shear modulus of 19.9 GPa. These numbers may be far off, and don't count as results.", "The remaining notes are on the crystal's structure and ground state.", "The crystal lies 6 meV per atom above another structure of this formula, one from our own calculations in space group Pnma."]}, "run_times": {"this_property": ["r²SCAN relaxation in a fixed cell for the elastic constants, 4 runs (36 atoms, 72 k-points): from 15 s (5 steps) to 39 s (6 steps) on 16 vCPUs (AMD EPYC), summing to 1.8 min."]}}